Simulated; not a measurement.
{"material": "amorphous SiO₂/largely crystalline HfO₂ with an oxide layer of 50% Ba and 50% Sc", "family": "dipole layers between amorphous silica and largely crystalline hafnia", "design": {"dopant": "Sc", "codopant": "Ba", "share": 50}, "added_cations_1e14_per_cm2": {"Ba": 3.63, "Sc": 3.63}, "method": "Learned potentials made this structure. NEP89 quenched the two films, and PET-MAD relaxed them, and then, with every mass set to 25 u, melted the middle of the stack at 5000 K, held it at 3200 K for 4.5 ps, cooled it to 1400 K in 9 ps and then to 100 K, and relaxed it. r²SCAN at 500 eV (PAW, Γ point, dipole correction) then relaxed it for up to 12 steps, towards 0.12 eV/Å. Atoms tagged 0 stayed where the potentials put them, and those tagged 2 moved as one body. The undoped stacks' and crystalline oxides' values were calculated beforehand in the DFT code, with the same PAW files. A threshold shift is the vacuum step of a blank, which is the same stack with a layer of HfO₂, less this stack's.", "check_against_measurements": "This method missed its check: for six elements, differences between mean shifts were 0.32 V off, where 0.25 was allowed and predicting no change gives 0.44. That supports a large change's direction, and not its size. The other quantities are unchecked. No measured shift was compared for Ba. Measured with Sc alone, in other stacks: −0.05 V for a whole film of its oxide, with fixed charge taken out (Adachi et al., ECS Transactions 11(4), 157, 2007).", "limits": "There is no silicon channel, gate metal or fixed charge, and the layer was put at the interface by hand. The potentials have no explicit long-range electrostatics. PET-MAD's energies favour large dipoles more than r²SCAN's do, so it probably exaggerates differences between layers. The slab's free faces can set its gap. The melt's height is fixed by an assumed volume for each oxide, which the added thickness mostly repeats.", "note": "This is one small glass. Its step scatters from glass to glass by 0.6 to 1.2 V, depending on the layer, so only the mean of many is a prediction. A state's shares are as the DFT code divides it among the atoms, and another division would give other shares.", "zero_of_the_shifts": "The blank only adds HfO₂ to HfO₂, which should shift nothing, yet its vacuum step lies 0.26 ± 0.05 V from that of the stack with no layer, for an unknown cause. So the zero of these shifts is unsure by about that much, and those from the blank were mostly more negative than the measured ones.", "threshold_shift_of_all_cells_V": {"mean": -0.88, "standard_error": 0.081, "cells": 128, "mean_from_the_stack_with_no_layer": -0.615}, "r2SCAN": {"vacuum_step_hafnia_less_silica_eV": -0.175, "slab_gap_eV": 3.977, "highest_filled_state_shares": {"O": 0.96, "Si": 0.0, "Hf": 0.04, "Ba": 0.0, "Sc": 0.0}, "lowest_empty_state_shares": {"O": 0.63, "Si": 0.21, "Hf": 0.06, "Ba": 0.07, "Sc": 0.03}, "threshold_shift_V": -1.35, "largest_force_left_eV_per_angstrom": 0.055, "dopants": {"Ba": {"effective_coordination_number": 5.96, "oxygen_bond_angstrom": 2.765, "share_of_its_oxygens_on_Si": 0.73, "share_of_its_oxygens_on_Hf": 0.46}, "Sc": {"effective_coordination_number": 5.04, "oxygen_bond_angstrom": 2.063, "share_of_its_oxygens_on_Si": 0.42, "share_of_its_oxygens_on_Hf": 0.74}}, "Si_O_Si_bridges": 40, "oxygens_on_one_Si": 17, "O_O_bonds": 0}, "structure_from_the_learned_potentials": {"cell_angstrom": [10.5, 10.5, 29.0], "elements": "O Si Si O O O Si O O O O Si O Si Si O Si Si O O O Si Si O O O O O O O O O Si O O O Si Si O O O Si O O O O Si O Si O Si O O O O Si O O Si Si O O Si Si O O Si O Si O O O Hf O O Hf O O Hf O O O Hf Hf Hf O O Hf O O Hf O O Hf O O O Hf O O O O O O Hf Hf O O O O O O O O O O O Hf Hf O O O O O O Hf Hf O O Hf O O Hf Hf Hf O O O O Hf O Hf Hf Hf O O Ba Ba O O O Sc Sc Ba Ba O O O O Sc Sc O", "tags": "110111100111101011111011101101111001010000000011000001100111110010010000122122112221122122111222111111122111211212221221112122122211222221111221111111111111111111", "positions_angstrom": [[1.768, 2.496, 9.332], [2.069, 8.684, 9.288], [0.545, 3.571, 8.728], [3.272, 0.536, 15.004], [10.212, 4.194, 10.002], [3.254, 2.715, 16.422], [4.754, 0.772, 11.737], [4.433, 6.752, 5.141], [5.133, 9.379, 5.637], [7.708, 8.722, 13.049], [4.856, 5.494, 9.389], [8.651, 4.656, 10.539], [2.737, 5.754, 15.449], [8.955, 9.348, 6.777], [7.367, 2.309, 12.516], [5.259, 4.156, 5.197], [0.311, 7.919, 19.125], [8.681, 9.8, 12.335], [8.619, 2.946, 16.393], [4.439, 1.891, 9.279], [8.627, 5.687, 11.852], [8.358, 6.497, 8.031], [3.766, 9.717, 14.227], [5.869, 1.936, 11.892], [3.21, 1.261, 11.355], [4.256, 7.725, 7.578], [8.748, 6.297, 9.576], [10.21, 9.58, 12.861], [6.817, 6.023, 7.954], [4.698, 10.312, 13.024], [7.492, 5.264, 17.582], [5.372, 10.355, 10.495], [5.748, 0.858, 9.216], [9.848, 2.943, 7.753], [9.446, 10.3, 7.991], [4.654, 8.663, 15.09], [4.066, 5.213, 5.575], [2.92, 1.353, 9.69], [5.896, 3.523, 7.607], [5.955, 1.586, 5.682], [10.474, 4.151, 5.464], [6.244, 3.152, 6.061], [1.408, 8.662, 7.814], [2.59, 8.597, 5.574], [10.284, 9.016, 5.852], [8.441, 7.936, 7.351], [9.285, 5.542, 13.333], [9.967, 1.266, 10.092], [6.064, 0.06, 6.295], [7.864, 3.404, 5.874], [1.165, 8.214, 6.281], [2.559, 4.74, 5.127], [1.379, 4.453, 7.63], [7.354, 1.101, 9.25], [2.682, 10.275, 9.266], [1.242, 4.994, 6.079], [0.971, 6.608, 6.11], [2.845, 7.148, 9.366], [2.398, 1.908, 15.279], [8.862, 0.368, 9.466], [8.481, 9.688, 10.662], [7.188, 4.293, 9.804], [9.262, 3.897, 6.539], [3.867, 6.323, 8.368], [2.548, 8.734, 13.751], [5.434, 0.229, 7.795], [4.122, 8.143, 5.98], [1.251, 8.57, 10.658], [6.134, 4.733, 8.668], [9.126, 5.378, 7.181], [7.634, 10.082, 6.138], [3.843, 5.244, 7.174], [4.158, 2.151, 18.305], [5.588, 7.733, 22.056], [5.586, 10.456, 21.863], [2.067, 10.434, 19.697], [9.087, 7.732, 22.055], [7.339, 5.246, 23.818], [3.969, 6.818, 14.153], [7.319, 1.011, 20.226], [9.09, 10.456, 21.863], [0.336, 2.806, 23.868], [9.087, 3.954, 23.444], [7.504, 3.383, 18.149], [9.211, 0.472, 19.597], [3.836, 5.247, 23.818], [9.085, 2.482, 22.055], [1.453, 4.801, 14.144], [3.836, 8.055, 23.87], [7.337, 2.805, 23.873], [5.561, 5.353, 19.743], [9.653, 0.408, 17.593], [5.347, 6.852, 18.17], [9.088, 9.203, 23.446], [0.338, 8.055, 23.869], [0.338, 10.497, 23.82], [8.104, 5.717, 14.42], [1.88, 4.956, 19.75], [3.565, 4.076, 18.901], [3.915, 9.176, 19.664], [7.25, 9.077, 19.08], [0.495, 1.208, 20.236], [7.498, 8.146, 16.222], [0.336, 5.247, 23.818], [2.088, 3.953, 23.444], [10.358, 2.466, 17.19], [3.733, 6.355, 20.226], [3.901, 1.226, 20.195], [7.337, 10.496, 23.82], [2.448, 1.024, 18.143], [9.11, 2.483, 18.918], [9.089, 5.206, 21.86], [7.18, 6.398, 20.094], [2.088, 10.455, 21.863], [5.588, 5.207, 21.862], [5.588, 2.482, 22.057], [5.466, 0.634, 18.019], [5.588, 3.953, 23.445], [7.337, 6.618, 22.344], [5.421, 7.156, 12.887], [0.021, 9.284, 19.939], [0.597, 6.629, 20.111], [2.088, 2.481, 22.055], [9.646, 7.585, 18.058], [3.837, 2.806, 23.87], [3.837, 1.366, 22.346], [7.57, 7.335, 18.059], [7.338, 8.055, 23.872], [2.086, 5.206, 21.861], [2.087, 9.202, 23.445], [6.002, 3.464, 19.455], [0.767, 4.062, 15.956], [0.336, 6.617, 22.343], [5.588, 9.203, 23.446], [0.336, 1.367, 22.345], [2.087, 7.733, 22.053], [3.837, 10.497, 23.821], [1.685, 8.61, 18.368], [6.006, 2.954, 16.816], [3.564, 7.543, 18.61], [2.185, 6.148, 18.14], [7.336, 1.367, 22.346], [3.837, 6.618, 22.344], [5.782, 10.234, 19.754], [2.461, 6.149, 12.909], [7.018, 2.895, 13.98], [6.856, 0.659, 15.814], [6.524, 7.68, 10.782], [10.178, 4.183, 13.376], [0.914, 1.367, 15.686], [8.192, 0.852, 12.774], [1.12, 7.952, 12.497], [2.394, 4.511, 16.981], [0.118, 9.232, 15.979], [0.359, 1.868, 12.21], [0.956, 3.748, 18.514], [8.351, 3.202, 11.59], [2.299, 2.923, 13.979], [10.465, 6.652, 13.647], [6.859, 7.391, 14.457], [6.832, 4.316, 15.411], [5.523, 5.828, 15.098]]}, "structure_after_r2SCAN": {"cell_angstrom": [10.5, 10.5, 29.0], "elements": "O Si Si O O O Si O O O O Si O Si Si O Si Si O O O Si Si O O O O O O O O O Si O O O Si Si O O O Si O O O O Si O Si O Si O O O O Si O O Si Si O O Si Si O O Si O Si O O O Hf O O Hf O O Hf O O O Hf Hf Hf O O Hf O O Hf O O Hf O O O Hf O O O O O O Hf Hf O O O O O O O O O O O Hf Hf O O O O O O Hf Hf O O Hf O O Hf Hf Hf O O O O Hf O Hf Hf Hf O O Ba Ba O O O Sc Sc Ba Ba O O O O Sc Sc O", "tags": "110111100111101011111011101101111001010000000011000001100111110010010000122122112221122122111222111111122111211212221221112122122211222221111221111111111111111111", "positions_angstrom": [[1.791, 2.526, 9.316], [2.095, 8.72, 9.26], [0.545, 3.571, 8.728], [3.031, 1.184, 14.936], [10.247, 4.29, 9.975], [3.248, 3.559, 16.201], [4.832, 1.055, 11.753], [4.433, 6.752, 5.141], [5.133, 9.379, 5.637], [7.951, 8.916, 12.936], [4.848, 5.482, 9.383], [8.665, 4.78, 10.506], [2.723, 6.432, 15.25], [8.955, 9.348, 6.777], [7.383, 2.553, 12.46], [5.259, 4.156, 5.197], [0.325, 8.914, 18.92], [8.774, 10.112, 12.266], [8.511, 4.016, 16.306], [4.448, 1.948, 9.204], [8.483, 5.852, 11.796], [8.358, 6.497, 8.031], [3.662, 10.356, 14.274], [5.916, 2.263, 11.742], [3.264, 1.402, 11.321], [4.256, 7.725, 7.578], [8.789, 6.338, 9.555], [10.314, 10.086, 12.784], [6.817, 6.023, 7.954], [4.805, 10.892, 13.222], [7.322, 6.17, 17.92], [5.446, 10.545, 10.569], [5.766, 0.937, 9.187], [9.848, 2.943, 7.753], [9.446, 10.3, 7.991], [4.312, 9.282, 15.304], [4.066, 5.213, 5.575], [2.954, 1.396, 9.665], [5.896, 3.523, 7.607], [5.955, 1.586, 5.682], [10.474, 4.151, 5.464], [6.244, 3.152, 6.061], [1.408, 8.662, 7.814], [2.59, 8.597, 5.574], [10.284, 9.016, 5.852], [8.441, 7.936, 7.351], [9.277, 5.884, 13.212], [9.97, 1.465, 10.008], [6.064, 0.06, 6.295], [7.864, 3.404, 5.874], [1.165, 8.214, 6.281], [2.559, 4.74, 5.127], [1.379, 4.453, 7.63], [7.367, 1.2, 9.139], [2.747, 10.307, 9.257], [1.242, 4.994, 6.079], [0.971, 6.608, 6.11], [2.848, 7.171, 9.364], [2.353, 2.681, 15.157], [8.896, 0.52, 9.397], [8.54, 9.9, 10.619], [7.225, 4.322, 9.767], [9.262, 3.897, 6.539], [3.867, 6.323, 8.368], [2.556, 9.41, 13.553], [5.434, 0.229, 7.795], [4.122, 8.143, 5.98], [1.162, 8.694, 10.541], [6.134, 4.733, 8.668], [9.126, 5.378, 7.181], [7.634, 10.082, 6.138], [3.843, 5.244, 7.174], [4.165, 3.104, 18.109], [5.595, 8.795, 21.851], [5.594, 11.519, 21.658], [2.07, 11.42, 19.524], [9.094, 8.795, 21.85], [7.346, 6.309, 23.612], [4.003, 7.496, 14.102], [7.273, 2.054, 19.961], [9.097, 11.518, 21.658], [0.344, 3.868, 23.662], [9.095, 5.016, 23.239], [7.409, 4.221, 18.139], [9.189, 1.445, 19.42], [3.844, 6.31, 23.613], [9.093, 3.544, 21.85], [1.475, 5.445, 13.935], [3.844, 9.118, 23.664], [7.344, 3.867, 23.668], [5.651, 6.387, 19.505], [9.504, 1.375, 17.377], [5.404, 7.923, 17.974], [9.096, 10.265, 23.241], [0.345, 9.117, 23.664], [0.346, 11.56, 23.615], [8.152, 6.146, 14.342], [1.901, 5.978, 19.551], [3.491, 5.002, 18.64], [3.896, 10.119, 19.507], [7.291, 10.148, 18.794], [0.488, 2.188, 20.031], [7.471, 8.893, 16.049], [0.344, 6.31, 23.613], [2.095, 5.015, 23.239], [10.283, 3.47, 17.033], [3.772, 7.334, 19.976], [3.915, 2.192, 19.994], [7.344, 11.558, 23.615], [2.402, 2.007, 17.972], [9.129, 3.454, 18.774], [9.096, 6.269, 21.655], [7.157, 7.594, 19.998], [2.096, 11.518, 21.658], [5.595, 6.269, 21.656], [5.595, 3.544, 21.852], [5.336, 1.445, 17.832], [5.595, 5.016, 23.239], [7.344, 7.68, 22.139], [5.482, 7.954, 12.91], [0.0, 10.27, 19.728], [0.635, 7.65, 19.909], [2.095, 3.544, 21.85], [9.665, 8.542, 17.862], [3.845, 3.868, 23.665], [3.844, 2.429, 22.141], [7.597, 8.303, 17.986], [7.345, 9.117, 23.666], [2.094, 6.269, 21.656], [2.095, 10.265, 23.24], [5.858, 4.42, 19.355], [0.731, 4.903, 15.763], [0.344, 7.679, 22.138], [5.596, 10.266, 23.241], [0.343, 2.429, 22.14], [2.094, 8.796, 21.848], [3.845, 11.559, 23.616], [1.684, 9.603, 18.161], [5.958, 3.729, 16.768], [3.589, 8.538, 18.351], [2.224, 7.123, 17.892], [7.344, 2.43, 22.141], [3.844, 7.68, 22.138], [5.739, 11.179, 19.592], [2.56, 6.81, 12.77], [7.025, 3.192, 13.898], [6.976, 1.125, 15.963], [6.67, 7.883, 10.786], [10.217, 4.57, 13.268], [0.831, 2.274, 15.581], [8.149, 1.091, 12.734], [1.161, 8.418, 12.436], [2.35, 5.372, 16.847], [0.264, 10.219, 15.862], [0.426, 2.282, 12.121], [0.893, 4.778, 18.34], [8.441, 3.383, 11.568], [2.314, 3.573, 13.776], [10.466, 7.022, 13.371], [6.981, 7.851, 14.402], [6.794, 4.733, 15.189], [5.551, 6.386, 14.946]]}, "run_times": ["melt and quench of 2 cells with the learned potential PET-MAD, 64 runs (162 atoms): 1,989 to 7,762 s each on 4 vCPUs (AMD EPYC, Intel Xeon).", "r²SCAN relaxation, 128 runs (162 atoms): 109 to 644 s each on 16 vCPUs (AMD EPYC, Intel Xeon).", "HSE06 single point, 4 runs (162 atoms): 524 to 730 s each on 16 vCPUs (AMD EPYC)."]}